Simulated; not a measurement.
{"step": "cyclo[C(CCH3)CHCH(O)CHCH]* → cyclo[C(CCH2)CHCH(O)CHCH]* + H*", "face": "Ru(10-11)", "about": "Part of a network of reactions for the thermal atomic layer deposition of Ru on itself. The slab was cut from the crystal at rev-vdW-DF2's lattice (a = 2.711, c = 4.276 Å), and is 6.5 Å thick, with its lowest 50% of atoms held. In rev-vdW-DF2 its surface energy is 10% above that of the lowest face that was tried, (0001). In rev-vdW-DF2's tests of this slab with Cl, CO and an adatom, a finer k-mesh than the energies' moved an energy of adsorption by up to 0.02 eV (1.0%), a wider cell (where the site was the same) by 0.008 eV (0.4%), and more held layers by 0.09 eV (4.8%), where the percentages are of those energies' mean size.", "method": "Plane-wave PAW DFT in our DFT code. rev-vdW-DF2 made the structures and vibrations, from starts that learned potentials proposed, and r²SCAN+rVV10, optB88-vdW and RPBE are single points on those structures. optB88-vdW is close kin to rev-vdW-DF2, so their agreement shows little, and RPBE has no dispersion, so it binds large fragments too weakly. A star marks what is adsorbed. Each fragment is alone in its cell on a clean face, where a film that grows is crowded and rough. Energies are electronic, with no zero-point energy unless they say so. The slab is Ru56, with its lowest 28 atoms held, in a cell of 0.93 nm² by 22.5 Å, with a dipole correction. Its k-mesh is 2×2 shifted for structures and 3×3 for energies, which are extrapolated from a Gaussian smearing of 0.2 eV. Each energy had a search for lower electronic states. rev-vdW-DF2's also tested for a magnet, and the other methods have spin only where it found one. Wavenumbers are with the slab held still, so by the reduced mass the stretch of a bond to one of its atoms is too low, by up to about half where that atom is much the lighter. Reactants and products are each at their lowest found, and apart, from runs that aren't among those timed here. Atoms count as bonded within 1.22 times the sum of their covalent radii plus 0.1 Å, and hollows of different stacking aren't told apart.", "search": "The learned potential PET-MAD began 18 scans and 40 guesses with the bonds half made, and refined the lowest, which it also tried at 24 other places. Another learned potential climbed from 32 copies of the lowest tops. DFT tried 2 of the lowest paths, and a lower one may exist. Moves between sites and conformers are taken to be faster than the step. One calculator jumped between all these structures, which is the likely cause of any warning on its trajectory's energy.", "known_errors": ["Against 15 barriers of small molecules on Ru, Rh, Ir and NiAl, derived from measurements (three are those of functionals that match molecular beams, one of them RPBE), the mean absolute error was 0.41 eV (46% of the mean size) in rev-vdW-DF2, 0.50 (55%) in r²SCAN+rVV10, 0.35 (39%) in optB88-vdW and 0.16 (18%) in RPBE. On average rev-vdW-DF2 put the 7 from the gas 0.56 eV (77%) too low, the 5 splittings on the surface 0.29 eV (31%) too low and the 3 recombinations 0.28 eV (22%) too high. In rev-vdW-DF2, 29 differences between them of over 0.2 eV (0.87 on average) were 58% off, and 86% had the right sign. So rev-vdW-DF2 missed our pass mark (0.2 eV and 25%, with differences under 50% off and 85% right in sign). RPBE met it. Trends between faces are barely tested. No measured case had a halogen, a precursor or a large ligand, or was on Mo or a silicide.", "A random 162 steps were searched again on PET-MAD alone, about three times as hard and from another seed. In rev-vdW-DF2 its top was over 0.1 eV lower (about 14% of a typical barrier) in 24, and that much higher in 11. Only 10 of the lower ones were converged saddles that lead to the products, and those were at most 0.5 eV lower.", "As a test of the program alone, VASP made r²SCAN+rVV10 single points on the same structures for 1099 steps of smaller fragments without spin. Its barriers differed from our DFT code's by a mean 0.004 eV (0.6% of their mean size), and by at most 0.03."], "outcome": "The top is a saddle that was converged on DFT's forces, with a negative curvature along its mode. DFT relaxations from its two sides gave the structures before and after it. Those could stop at 0.05 eV/Å, so either may be a shelf and no true minimum.", "top_above_the_reactants_eV": {"rev-vdW-DF2": 0.33, "r²SCAN+rVV10": 0.28, "optB88-vdW": 0.4, "RPBE": 0.49, "range": "0.21 eV, 56% of their mean size (0.12 eV without RPBE)"}, "reaction_energy_eV": {"rev-vdW-DF2": -0.34, "r²SCAN+rVV10": -0.47, "optB88-vdW": -0.23, "RPBE": -0.13, "range": "0.34 eV, 116% of their mean size (0.24 eV without RPBE)", "signs": "agree"}, "rates": {"about": "By transition-state theory, at kT/h over the highest in free energy of the top and the two sides, with no tunnelling, diffusion or count of equivalent paths. Where two fragments meet, a constant is per site, and is to be multiplied by both coverages. The adsorbate's atoms vibrate harmonically on a rigid slab, with imaginary modes and those under 50 cm⁻¹ raised to that, which understates the entropy of what is loosely bound.", "°C": [200, 300, 400], "forward": {"rev-vdW-DF2_zero_point_change_to_the_top_eV": -0.1, "rev-vdW-DF2_prefactor_over_the_top_at_300_°C_per_s": "2.2e+12", "log10_rate_constant_per_s": {"rev-vdW-DF2": [9.9, 10.4, 10.7], "r²SCAN+rVV10": [10.4, 10.8, 11.0], "optB88-vdW": [9.1, 9.7, 10.1], "RPBE": [8.2, 9.0, 9.5], "range": [2.2, 1.8, 1.5], "range_without_RPBE": [1.3, 1.1, 0.9]}}, "backward": {"rev-vdW-DF2_zero_point_change_to_the_top_eV": 0.02, "rev-vdW-DF2_prefactor_over_the_top_at_300_°C_per_s": "8.7e+12", "log10_rate_constant_per_s": {"rev-vdW-DF2": [5.5, 6.9, 7.8], "r²SCAN+rVV10": [4.6, 6.1, 7.2], "optB88-vdW": [5.9, 7.1, 8.0], "RPBE": [6.1, 7.3, 8.2], "range": [1.5, 1.2, 1.0], "range_without_RPBE": [1.3, 1.0, 0.8]}}}, "in_rev-vdW-DF2": {"apart": {"cyclo[C(CCH3)CHCH(O)CHCH]*": "C to 2 Ru; C to 1 Ru (×4); O to 2 Ru", "cyclo[C(CCH2)CHCH(O)CHCH]*": "C to 2 Ru (×2); C to 1 Ru (×4); O to 2 Ru", "H*": "H to 3 Ru"}, "along_the_path": {"before": {"eV_against_the_top_on_the_structures_mesh": -0.13, "parting_C1–H3_Å": 1.18, "bonded": "C to 1 Ru (×4); H to 1 Ru; C to 2 Ru (×2); O to 2 Ru"}, "top": {"eV_against_the_top_on_the_structures_mesh": 0.0, "parting_C1–H3_Å": 1.53, "bonded": "C to 1 Ru (×4); H to 1 Ru; C to 2 Ru (×2); O to 2 Ru"}, "after": {"eV_against_the_top_on_the_structures_mesh": -0.47, "parting_C1–H3_Å": 2.44, "bonded": "C to 1 Ru (×4); H to 3 Ru; C to 2 Ru (×2); O to 2 Ru"}}, "at_the_top": {"bonds_to_the_slab_Å": {"C1–Ru(s)": [2.26], "H3–Ru(s)": [1.71], "C5–Ru(s)": [2.06, 2.12], "C6–Ru(s)": [2.44, 2.5], "C7–Ru(s)": [2.14], "C9–Ru(s)": [2.17], "O13–Ru(s)": [2.06, 2.14], "C14–Ru(s)": [2.15]}, "own_bonds_Å": {"C1–C5": 1.45, "C5–C6": 1.46, "C6–C7": 1.47, "C7–C9": 1.48, "C9–C11": 1.53, "C11–O13": 1.46, "C6–C14": 1.46, "C11–C14": 1.52}, "bader_charge_e": -1.21, "bader_charges_e": {"C1": -0.1, "C5": -0.28, "C6": -0.09, "C7": -0.13, "C9": -0.15, "C11": 0.44, "O13": -0.94, "C14": -0.15}, "work_function_eV": {"clean": 5.2, "with_it": 4.24}, "d_band_centre_of_the_bonded_atoms_when_clean_eV": -1.38, "largest_move_of_a_slab_atom_Å": 0.2, "wavenumbers_cm-1": "857i 152 173 211 240 315 332 352 366 388 408 472 494 550 563 601 660 704 765 820 854 868 883 896 904 959 1014 1036 1051 1094 1156 1181 1225 1247 1250 1276 1349 1412 1717 2870 2962 3020 3046 3046 3051", "structure_Å": "C1 0.00 0.00 2.24; H2 -0.99 -0.39 2.50; H3 -0.61 1.13 1.41; H4 0.44 0.64 3.03; C5 0.90 -0.87 1.51; C6 2.35 -0.77 1.69; C7 3.22 -1.94 1.85; H8 2.83 -2.84 2.34; C9 4.58 -1.43 2.07; H10 5.30 -2.02 2.65; C11 4.50 0.07 2.39; H12 4.68 0.36 3.44; O13 5.59 0.63 1.59; C14 3.11 0.45 1.90; H15 2.62 1.33 2.34; Ru(s) 0.33 0.60 0.09; Ru(s) 0.31 -2.23 0.08; Ru(s) 3.00 -2.19 -0.26; Ru(s) 3.00 0.56 -0.24; Ru(s) 5.34 -0.90 0.11; Ru(s) 5.24 1.96 0.05"}}, "run_times": ["a search for a fragment's poses with the learned potential PET-MAD (71 atoms): 681 s on 16 vCPUs (Intel Xeon).", "a search for a step's saddles with the learned potential PET-MAD (71 atoms): 709 s on 16 vCPUs (AMD EPYC).", "rev-vdW-DF2 search for a saddle and its ends in our DFT code, with the learned potential PET-MAD choosing the steps (71 atoms): 1,293 s on 16 vCPUs (Intel Xeon).", "rev-vdW-DF2 relaxation of a slab in our DFT code (56 atoms): 27 s on 16 vCPUs (AMD EPYC).", "rev-vdW-DF2 single point on a slab in our DFT code, with a search for lower electronic states, 3 runs (56 to 71 atoms): 19 to 237 s each on 16 vCPUs (AMD EPYC).", "r²SCAN+rVV10 single point on a slab in our DFT code, with a search for lower electronic states, 2 runs (56 to 71 atoms): 134 to 179 s each on 16 vCPUs (AMD EPYC).", "optB88-vdW single point on a slab in our DFT code, with a search for lower electronic states, 2 runs (56 to 71 atoms): 35 to 45 s each on 16 vCPUs (AMD EPYC).", "RPBE single point on a slab in our DFT code, with a search for lower electronic states, 2 runs (56 to 71 atoms): 65 to 99 s each on 16 vCPUs (Intel Xeon).", "searches for saddles and their ends with a learned potential, and not DFT (71 atoms): 14 s on one shared H100.", "rev-vdW-DF2 force constants of an adsorbate by finite differences in our DFT code, 3 runs (71 atoms): 344 to 757 s each on 16 vCPUs (AMD EPYC, Intel Xeon)."]}